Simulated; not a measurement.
{"formula": "Zr5O2", "space_group": "C2/c", "property": "Bader charges", "method": {"name": "r²SCAN, with Bader's analysis of the density", "program": "our DFT code", "known_error": "In our tests on over 100 crystals, our DFT code's and VASP's mean charges of an element differed by 0.01 e in the median, and by about 0.3 e at most, in perchlorates, where our DFT code's match a calculation with all the electrons."}, "notes": ["Sites are numbered by element in the order of the structure's list, and are given only where an element's atoms differ by 0.05 e or more.", "A Bader charge is not an oxidation state: in a salt it's usually smaller, and in an alloy it also counts how the atoms share the space.", "Our own script averages the atoms' charges, and gives any maximum of the density on a bond between two like atoms of a non-metal or metalloid to those atoms.", "Electrons between the atoms, as in an electride, count as an atom's unless the density has a maximum there."], "structure": {"cell": {"a": 14.263, "b": 5.661, "c": 6.132, "beta": 104.74}, "sites": [["Zr", "4e", 0, 0.0923, 0.25], ["Zr", "8f", 0.1028, 0.4201, 0.9547], ["Zr", "8f", 0.1999, 0.0812, 0.6495], ["O", "8f", 0.151, 0.2462, 0.2995]], "relaxed_in": "r²SCAN", "starting_structure": "a calculated one from the Open Quantum Materials Database"}, "values": {"mean_charges_e": {"Zr": 0.6, "O": -1.49}, "charges_of_unlike_sites_e": {"Zr1": 0.39, "Zr2": 0.5, "Zr3": 0.79}, "mean_basin_volumes_Å3": {"Zr": 19.8, "O": 10.3}}, "ground_state": {"method": "r²SCAN", "program": "our DFT code", "energy_above_hull_meV_per_atom": 6, "magnetic_order": "none"}, "run_times": {"this_property": ["Our DFT code, r²SCAN single point with Bader charges (14 atoms, 405 k-points): 24 s on 16 vCPUs (AMD EPYC)."]}}